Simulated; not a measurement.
{"formula": "Ag2B2Se3S", "space_group": "C2", "property": "surface energy and band edges", "of": {"face": "(0 0 1)", "terminations": ["Se, with B at 0.23 Å beneath it as cut", "Ag, with Se at 0.59 Å beneath it as cut"]}, "method": {"name": "r²SCAN on a slab, with HSE06 for the band edges that are marked so", "program": "dft", "known_error": "In our tests on ten faces, ionisation energies were on average 0.4 eV off in HSE06 and 0.8 in r²SCAN, and up to 1.1 and 1.7 too low (MgO), and seven faces' affinities 0.3 and 0.4 eV off on average, and up to 0.9 and 1.2; the surface energy is untested."}, "notes": ["The cut breaks 6.7 Ag–Se (2.61 to 2.70 Å), 3.3 Ag–S (2.58 Å) and 3.3 B–Se (2.10 Å) bonds per nm², for the two new faces together.", "The slab's two sides differ, so its energy and stress are their means, and any pair of numbers is in the order of the terminations.", "The slab is bare and stoichiometric. A learned potential (PET-OMat) chose its cut and starting positions, from which r²SCAN relaxed it, with its middle held. A reconstruction may have been missed.", "The remaining notes are on the crystal's structure and ground state.", "r²SCAN puts Cu's and Ag's filled d levels too high, so such a compound's gap is typically 0.6 to 1.1 eV too narrow, and can close."], "caution": "The crystal's structure or ground state is in some doubt; see the notes after the results.", "values": {"mean_surface_energy_J_per_m2": 0.32, "ionisation_energy_eV": [5.72, 5.02], "electron_affinity_eV": [3.65, 2.95], "ionisation_energy_hse06_eV": [6.05, 5.3], "electron_affinity_hse06_eV": [3.49, 2.74], "mean_tensile_surface_stress_averaged_over_directions_N_per_m": 0.6, "outer_atoms_move_out_from_slab_middle_A": [{"Se": -0.24}, {"Ag": -0.54}]}, "structure": {"cell": {"a": 10.327, "b": 5.816, "c": 5.63, "beta": 120.14}, "sites": [["Ag", "4c", 0.1112, 0, 0.8799], ["B", "4c", 0.1215, 0.4686, 0.3835], ["Se", "2a", 0, 0.6316, 0], ["Se", "4c", 0.2601, 0.2323, 0.3364], ["S", "2b", 0, 0.3084, 0.5]], "relaxed_in": "r²SCAN", "starting_structure": "a guess, made by putting other elements into a known structure and scaling its cell", "slab": {"atoms": 40, "thickness_A": 24.3, "surface_cell": {"a": 5.82, "b": 5.93, "gamma": 119.4}}}, "ground_state": {"method": "r²SCAN", "program": "dft", "energy_above_hull_meV_per_atom": 64, "magnetic_order": "none"}, "notes_on_the_results": {"notes": ["Another cut of this face gives 0.43 J/m².", "The remaining notes are on the crystal's structure and ground state.", "The crystal's relaxation moved far from the starting structure."]}, "run_times": {"this_property": ["The learned potential PET-OMat, first guess at the structure, which DFT may not use (8 atoms): 8 s on 4 vCPUs (AMD EPYC).", "The learned potential PET-OMat, screening and relaxations of candidate slabs, 5 runs (at most 128 atoms): from 90 s (1 face) to 6.8 min (14 faces) on 16 vCPUs (AMD EPYC), summing to 14 min.", "r²SCAN single point, 16 runs (cell with vacuum): from 14 s (24 atoms, 16 k-points) to 57 s (80 atoms, 8 k-points) on 16 vCPUs (AMD EPYC), summing to 8.1 min.", "r²SCAN single point, 7 runs: from 10 s (8 atoms, 80 k-points) to 25 s (24 atoms, 9 k-points, cell with vacuum) on 4 vCPUs (AMD EPYC), summing to 1.9 min.", "r²SCAN relaxation in a fixed cell, 8 runs (cell with vacuum): from 16 s (24 atoms, 9 k-points, 6 steps) to 94 s (72 atoms, 6 k-points, 7 steps) on 16 vCPUs (AMD EPYC), summing to 7.0 min.", "r²SCAN single point with band energies, 4 runs (cell with vacuum): from 60 s (40 atoms, 16 k-points, bands at 38 k-points) to 3.2 min (80 atoms, 8 k-points, bands at 18 k-points) on 16 vCPUs (AMD EPYC), summing to 9.4 min.", "r²SCAN single point with band energies, 2 runs (8 atoms, bands at 1 k-point): 8 s (4×4×4 k-mesh) and 8 s (48 k-points) on 4 vCPUs (AMD EPYC).", "HSE06 single point with band energies (8 atoms, 4×4×4 k-mesh, bands at 2 k-points): 22 s on 16 vCPUs (AMD EPYC).", "HSE06 single point, 3 runs (cell with vacuum): from 42 s (24 atoms, 9 k-points) to 2.6 min (48 atoms, 6 k-points) on 16 vCPUs (AMD EPYC), summing to 5.0 min.", "Together these used 12 vCPU-hours.", "These runs were for 8 cuts of its faces together."]}}